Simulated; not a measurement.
{"formula": "TlBr", "space_group": "Pm-3m", "property": "relaxed structure and ground state", "method": {"name": "rev-vdW-DF2", "program": "VASP 6.6.1", "in_general": "The crystal is relaxed with density functional theory in VASP, a plane-wave PAW code, using rev-vdW-DF2, a nonlocal van der Waals functional, with spin. DFT starts from a learned potential's guess (PET-MAD or PET-OMat) where that lies near the starting structure, and from the starting structure too where the guess goes far. A few collinear magnetic orders are tried wherever a moment survives, and the relaxation keeps the starting symmetry unless such an order lowers it. All this is at 0 K, for perfectly ordered crystals, without zero-point energy, spin–orbit coupling or a Hubbard U. VASP gives the energies, forces and stresses, and our own optimiser moves the atoms and the cell, with the stress corrected for the finite cutoff.", "caveats": ["Spin–orbit coupling, which is left out, may narrow this gap. In our tests on 202 insulators with thallium, pooled over methods from PBE and r²SCAN to hybrids and G₀W₀, it took 0.15 eV off the gap in the median, and up to 1.0."]}, "structure": {"cell": {"a": 3.974}, "sites": [["Tl", "1a", 0, 0, 0], ["Br", "1b", 0.5, 0.5, 0.5]], "relaxed_in": "rev-vdW-DF2", "starting_structure": "a measured one from the Crystallography Open Database", "before_relaxation": {"space_group": "Pm-3m", "cell": {"a": 3.98}, "sites": [["Tl", "1a", 0, 0, 0], ["Br", "1b", 0.5, 0.5, 0.5]]}}, "values": {"volume_Å3_per_atom": 31.39, "density_g_per_cm3": 7.52, "formation_energy_eV_per_atom": -0.853, "band_gap_eV": 1.81, "least_direct_gap_eV": 1.81, "magnetic_order": "none"}, "measured": ["Measured at an unlisted temperature: a = 3.980 Å (Wyckoff, Crystal Structures, volume 1, 1963; COD 9008825). The relaxed volume is 0.5% smaller."], "notes_on_the_results": {"notes": ["Relaxed TlBr: space group Pm-3m, 2 atoms in the primitive cell, 31.39 Å³ per atom, 7.52 g/cm³", "Neighbours: Tl has 8 Br at 3.44 Å [TlBr₈ cube]. Br has 8 Tl at 3.44 Å. The shortest Tl–Tl distance is 3.97 Å.", "Formation energy: −0.853 eV per atom, from hcp Tl (space group P6_3/mmc) and solid Br₂ (space group Cmce).", "Magnetism: no moments survive from a start with parallel spins.", "Band gap (rev-vdW-DF2): 1.81 eV, direct, at X. Spin–orbit coupling, which is left out, may narrow this gap. In our tests on 202 insulators with thallium, pooled over methods from PBE and r²SCAN to hybrids and G₀W₀, it took 0.15 eV off the gap in the median, and up to 1.0."]}, "run_times": {"this_calculation": ["VASP, rev-vdW-DF2 single point (2 atoms, 5×5×5 k-mesh, spin-polarised, light settings): 11 s on 16 vCPUs (AMD EPYC).", "The learned potential PET-OMat, finite-difference Hessian to precondition DFT's relaxation, 2 runs (2 atoms): 7 to 8 s each on 4 vCPUs (AMD EPYC).", "VASP, rev-vdW-DF2 relaxation, 2 runs (2 atoms): 35 s (500 k-points, 3 steps) and 43 s (5×5×5 k-mesh, 4 steps) on 16 vCPUs (AMD EPYC).", "VASP, rev-vdW-DF2 single point with band energies (2 atoms, 128 k-points, bands at 49 k-points): 23 s on 16 vCPUs (AMD EPYC).", "Together these used 31 vCPU-minutes."]}}